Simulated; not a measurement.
{"formula": "Ag3Sn2Si3P6", "space_group": "I-43m", "property": "point defect", "of": {"defect": "N on P's site"}, "method": {"name": "HSE06 supercell at one k-point, with the atoms held where r²SCAN left them after a search in PBEsol, and corrected for its size", "program": "VASP 6.6.1, with our DFT code for the band gap and the permittivities, and pydefect 0.10.1 for the correction", "known_error": "This sort of defect wasn't checked systematically, but donors' levels deeper than 0.1 eV were 0.3 eV from measured ones on average, and anion vacancies' 0.5 eV."}, "notes": ["Charges from +2 to −2 were calculated, in a supercell of 56 atoms whose images lie 10.4 Å apart. There, at one mean-value k-point, away from Γ, VASP relaxed 15 defect structures with PBEsol, and then, with r²SCAN, the best at each charge that the defect held. A relaxation stops, often at its first step in the second functional, once it is predicted to gain under 4 meV more in the first or 8 meV in the second, and that gain is counted. One that runs out of steps may have up to 50 meV left. The size correction (after Kumagai and Oba) uses a static permittivity of 19.6, from our DFT code's perturbation theory with r²SCAN. That functional gives this crystal a direct gap of only 0.40 eV, so the permittivity is a rough one, from a coarse k-mesh that avoids the points of high symmetry.", "VASP then ran HSE06 on one of the defect's structures and on the perfect cell, with the atoms held. Those are the states that were stable in r²SCAN or might become so, and the hybrid hasn't tested any other charge. The valence-band top is the perfect cell's highest level, moved by r²SCAN's step from its k-point to the true top, and the gap of 0.5 eV is HSE06's by our DFT code. These values leave out spin–orbit coupling, which hardly changes the ground state's gap.", "An electron that might trap itself beside it wasn't sought. Only the nearest neighbours are listed, so longer bonds may be left out."], "caution": "The crystal's structure or ground state is in some doubt; see the notes after the results.", "values": {"host_band_gap_eV": 0.51, "stable_charges": [0], "transition_levels": []}, "structure": {"cell": {"a": 10.407}, "sites": [["Ag", "12e", 0.1966, 0, 0], ["Sn", "8c", 0.2053, 0.2053, 0.2053], ["Si", "12d", 0.25, 0.5, 0], ["P", "24g", 0.1257, 0.1257, 0.6266]], "relaxed_in": "r²SCAN", "starting_structure": "a measured one from the Crystallography Open Database"}, "ground_state": {"method": "r²SCAN", "program": "our DFT code", "energy_above_hull_meV_per_atom": 0, "magnetic_order": "none"}, "notes_on_the_results": {"notes": ["The defect is neutral at every Fermi level, with no level found in the gap. No positive state was found to be stable in the gap. No negative state was found to be stable in the gap.", "Counting from the valence-band top, the study from r²SCAN's energies, in the same gap, has no level in the gap.", "At a charge of 0, it has 2 Si at 1.75 Å and 1 Sn at 2.33 Å, where P had 2 Si at 2.26 Å, 1 Ag at 2.61 Å and 1 Sn at 2.62 Å (of which 1 Ag is now 3.45 Å away), and lies 0.6 Å off the site.", "The remaining notes are on the crystal's structure and ground state.", "In r²SCAN, a gap as narrow as this crystal's is often half the real one, or less."]}, "run_times": {"this_property": ["Our DFT code, r²SCAN single point (28 atoms, 3×3×3 k-mesh): 10 s on 4 vCPUs (Intel Xeon 6975P-C).", "Our DFT code, HSE06 single point with band energies (28 atoms, 3×3×3 k-mesh, bands at 2 k-points): 2.4 min on 16 vCPUs (AMD EPYC).", "Our DFT code, r²SCAN single point with band energies (28 atoms, 32 k-points, bands at 4 k-points): 20 s on 4 vCPUs (AMD EPYC 9R45).", "Our DFT code, r²SCAN DFPT permittivity and Born charges with their ground state (28 atoms, 3×3×3 k-mesh): 5.4 min on 16 vCPUs (AMD EPYC).", "Our DFT code, r²SCAN DFPT Γ-point phonons with their ground state (28 atoms, 3×3×3 k-mesh): 3.0 min on one H100 GPU.", "pydefect, finite-size charge corrections, 12 runs: 2 to 4 s each on 4 vCPUs (AMD EPYC), summing to 33 s.", "Its runs, timed or not, include those on the perfect crystal, and the semilocal search for the defect's structures."]}}